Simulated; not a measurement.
{"formula": "Sc5SiSe5", "space_group": "C2/m", "property": "surface energy and work function", "of": {"face": "(2 0 -1)", "terminations": ["Sc2Se3, with Sc3SiSe2 at 2.73 Å beneath it as cut", "Sc3SiSe2, with Sc2Se3 at 2.73 Å beneath it as cut"]}, "method": {"name": "r²SCAN on a slab", "program": "dft", "known_error": "In our r²SCAN tests, work functions were 0.2 eV too low on average and up to 0.7 (37 faces of 16 crystals), and five elements' mean surface energies within 21% of measurement; compounds' are untested."}, "notes": ["The surface stress is rough: in our test on one face of a metal, it went from 0.8 to 1.9 N/m with the mesh and the thickness.", "The cut breaks 9.0 Sc–Se (2.69 to 2.76 Å) and 2.3 Sc–Si (2.66 Å) bonds per nm², for the two new faces together.", "The slab's two sides differ, so its energy and stress are their means, and any pair of numbers is in the order of the terminations.", "The slab is bare and stoichiometric. A learned potential (PET-OMat) chose its cut and starting positions, from which r²SCAN relaxed it, with its middle held. A reconstruction may have been missed, and no other thickness was tried."], "values": {"mean_surface_energy_J_per_m2": 0.62, "work_function_eV": [3.87, 3.75], "mean_tensile_surface_stress_averaged_over_directions_N_per_m": 1.3, "outer_atoms_move_out_from_slab_middle_A": [{"Sc": -0.13, "Se": 0.04}, {"Sc": -0.13, "Se": {"least": 0.12, "greatest": 0.38}, "Si": 0.09}]}, "structure": {"cell": {"a": 12.207, "b": 5.439, "c": 7.687, "beta": 108.45}, "sites": [["Sc", "2a", 0, 0, 0], ["Sc", "4i", 0.339, 0, 0.671], ["Sc", "4i", 0.3413, 0, 0.1699], ["Si", "2b", 0, 0.5, 0], ["Se", "2d", 0, 0.5, 0.5], ["Se", "4i", 0.1703, 0, 0.334], ["Se", "4i", 0.1697, 0, 0.8362]], "relaxed_in": "r²SCAN", "starting_structure": "a calculated one from the Alexandria database", "slab": {"atoms": 22, "thickness_A": 10.9, "surface_cell": {"a": 5.44, "b": 8.6, "gamma": 71.6}}}, "ground_state": {"method": "r²SCAN", "program": "dft", "energy_above_hull_meV_per_atom": 1, "magnetic_order": "none"}, "run_times": {"this_property": ["The learned potential PET-OMat, first guess at the structure, which DFT may not use (11 atoms): 9 s on 4 vCPUs (AMD EPYC).", "The learned potential PET-OMat, screening and relaxations of candidate slabs, 3 runs (at most 112 atoms): from 27 s (1 face) to 2.7 min (15 faces) on 16 vCPUs (AMD EPYC), summing to 4.0 min.", "r²SCAN relaxation in a fixed cell (44 atoms, 15 k-points, cell with vacuum, 5 steps): 5 s on one H100 GPU.", "r²SCAN relaxation in a fixed cell, 2 runs (cell with vacuum, 5 steps): 43 s (22 atoms, 49 k-points) and 90 s (44 atoms, 24 k-points) on 16 vCPUs.", "r²SCAN relaxation in a fixed cell (22 atoms, 49 k-points, cell with vacuum, 5 steps): 1.7 min on 4 vCPUs (Intel Xeon 6975P-C).", "r²SCAN single point (44 atoms, 40 k-points, cell with vacuum): 5.7 min on 4 vCPUs (Intel Xeon Platinum 8488C).", "r²SCAN single point, 4 runs: from 26 s (11 atoms, 900 k-points) to 85 s (44 atoms, 54 k-points, cell with vacuum) on 16 vCPUs (AMD EPYC), summing to 3.2 min.", "r²SCAN single point, 3 runs: from 4 s (22 atoms, 100 k-points, cell with vacuum) to 6 s (22 atoms, 486 k-points) on one H100 GPU, summing to 14 s.", "Together these used 3.0 vCPU-hours and 18 s of an H100.", "These runs were for 4 cuts of its faces together."]}}